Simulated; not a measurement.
{"material": "amorphous Ta₃₆Ti₂₉Nb₂₈Te₇ oxide", "family": "optical oxide films and glasses", "design": {"base": "Ta", "second": "Ti", "second_percent": 29, "third": "Nb", "third_percent": 28, "fourth": "Te", "fourth_percent": 7}, "nominal_atomic_percent": {"Nb": 8.43, "O": 69.88, "Ta": 10.84, "Te": 2.11, "Ti": 8.73}, "method": "One cell of this glass, which learned potentials quenched from the melt and DFT then relaxed. One cell's values scatter about the glass's. Springs kept the hot anions from pairing. So fast a quench leaves more disorder than a real glass has, and the composition may really crystallise or unmix. VASP then calculated the cells in r²SCAN+rVV10 at one k-point, without spin. A cell counts as relaxed if no force is over 0.15 eV/Å. A learned potential proposes how the ions follow a strain or a field, and directions in which it slides are pinned. That can leave one cell's modulus a fifth too high. The moduli are Voigt's averages, an upper bound. Neighbours are counted within 1.32 times the cation's usual distance to its three nearest anions, and their means are over the cations. The mean bond length averages each kind of bond's median. The formation energy is from the elements' crystals and molecules, whose runs had their own cutoff and k-meshes, with no correction. The electrons' responses are plain r²SCAN's. The spectrum is of independent electrons on a finer mesh, with the empty bands raised by HSE06's shift. Tauc's line is fitted where α is 30,000 to 200,000 per cm, and no gap is given where it ends well below the cells' lowest transitions. The index is at 633 nm, from ε∞ in a finite field, with that spectrum's dispersion.", "check_against_measurements": {"summary": "Against measurements on dense films and bulk glasses of oxides and oxynitrides, this method's mean error, and its root-mean-square error in a change, were: density 1% low and 5% (45 cases); Young's modulus 18% low and 21% (29 cases); index 1% high and 3% (34 cases); dielectric constant κ 3% low and 37% (76 cases); Tauc gap 13% low and 23% (31 cases, and 1 with no value). Over amorphous materials of all sorts, they were 1% high and 2% for 50 bond lengths, and 1% high and 13% for 53 coordination numbers. No formation energy or thermal conductivity was compared.", "properties": {"density": {"bar": "met", "least_change_taken_as_resolved": "12%"}, "Young's modulus": {"bar": "missed, with an error in a change of 21% (23% among films), against a bar of 11% and 64% for predicting no change", "least_change_taken_as_resolved": "26%"}, "refractive index": {"bar": "missed, with an error in a change of 4.1% among films, against a bar of 3.5% and 19% for predicting no change", "least_change_taken_as_resolved": "7%"}, "dielectric constant κ": {"bar": "missed, with an error in a change of 37% (45% among films), against a bar of 15% and 90% for predicting no change", "least_change_taken_as_resolved": "57%"}, "Tauc gap": {"bar": "missed, with an error in a change of 23%, against a bar of 9% and 39% for predicting no change", "least_change_taken_as_resolved": "26%"}, "mean bond length": {"bar": "missed, with an error in a change of 2.7% among films, against a bar of 2% and 22% for predicting no change", "least_change_taken_as_resolved": "4%"}, "mean coordination number": {"bar": "missed, with an error in a change of 13% (15% among films), against a bar of 10% and 69% for predicting no change", "least_change_taken_as_resolved": "17%"}}}, "atoms_in_the_cell": {"Nb": 8, "O": 72, "Ta": 12, "Te": 2, "Ti": 9}, "density_g_per_cm3": 5.08, "youngs_modulus_gpa": 57.908, "mean_coordination": 5.226, "mean_bond_length_angstrom": 1.932, "formation_energy_ev_per_atom": -2.915, "static_dielectric_constant": 16.264, "refractive_index": 2.069, "tauc_gap_ev": 4.289, "bulk_modulus_gpa": 41.311, "shear_modulus_gpa": 22.864, "electronic_dielectric_constant": 4.076, "hse06_gap_between_levels_at_gamma_ev": 3.945, "failures": [], "structure_from_the_learned_potential": {"cubic_cell_side_angstrom": 11.544, "positions_angstrom": {"Nb": [[10.154, 3.576, 7.628], [5.798, 11.327, 10.491], [4.926, 0.1, 5.47], [6.182, 10.53, 2.472], [6.063, 2.128, 1.692], [1.843, 2.258, 7.16], [4.672, 3.872, 9.59], [0.791, 8.923, 2.742]], "O": [[8.011, 9.708, 2.521], [8.841, 10.135, 5.355], [9.158, 10.651, 10.952], [7.574, 3.297, 1.375], [0.511, 3.567, 7.283], [9.118, 5.227, 3.637], [7.204, 0.792, 9.815], [7.74, 6.141, 10.342], [5.538, 4.461, 5.51], [7.838, 5.762, 5.968], [3.477, 6.814, 1.678], [6.228, 10.85, 4.454], [3.819, 5.592, 9.636], [4.875, 1.962, 4.621], [5.72, 1.605, 0.049], [7.283, 7.689, 4.24], [0.867, 1.067, 5.968], [10.295, 8.728, 2.825], [1.801, 0.999, 0.337], [10.921, 11.533, 9.275], [1.669, 1.627, 8.874], [9.849, 5.267, 8.001], [5.353, 7.744, 11.4], [9.248, 1.646, 11.502], [5.75, 1.323, 6.775], [5.969, 4.192, 10.892], [4.836, 0.424, 2.286], [3.508, 3.244, 7.897], [3.181, 0.551, 6.845], [9.777, 7.572, 5.25], [6.437, 10.599, 0.598], [5.208, 6.292, 3.526], [9.273, 5.349, 0.896], [3.886, 11.325, 11.525], [3.589, 2.618, 10.443], [3.869, 8.755, 8.636], [6.602, 6.11, 1.446], [4.755, 3.321, 2.341], [1.73, 10.032, 7.091], [0.22, 6.017, 10.651], [5.035, 7.238, 6.218], [0.693, 10.105, 4.298], [0.22, 5.201, 2.899], [2.072, 10.14, 1.969], [11.223, 3.627, 0.649], [2.478, 7.824, 10.781], [9.538, 2.377, 8.95], [2.458, 1.645, 2.819], [9.387, 3.449, 5.982], [4.393, 0.226, 9.175], [0.11, 8.631, 9.628], [7.155, 8.806, 6.874], [8.714, 8.485, 8.886], [7.395, 0.901, 2.434], [6.356, 9.7, 9.693], [11.291, 9.244, 0.594], [5.175, 9.002, 2.516], [3.319, 11.08, 4.568], [2.091, 10.724, 9.479], [10.721, 9.585, 7.25], [8.32, 8.367, 0.227], [9.986, 2.64, 2.776], [9.914, 11.401, 1.883], [2.993, 3.028, 5.613], [0.858, 7.304, 1.42], [5.903, 7.306, 8.894], [8.594, 11.291, 8.056], [2.709, 4.694, 3.532], [4.841, 10.181, 6.831], [2.137, 4.862, 0.849], [5.874, 3.659, 8.135], [1.682, 7.609, 3.644]], "Ta": [[9.522, 9.726, 0.995], [7.447, 8.016, 10.132], [10.252, 4.433, 2.243], [0.387, 10.126, 8.637], [4.916, 3.009, 6.537], [8.809, 8.756, 4.131], [8.843, 9.698, 7.284], [9.128, 0.716, 9.834], [3.403, 2.968, 3.661], [6.157, 6.271, 5.096], [7.477, 5.038, 0.327], [4.145, 7.435, 10.018]], "Te": [[9.645, 5.594, 5.452], [0.987, 4.301, 11.063]], "Ti": [[1.699, 11.049, 5.484], [5.525, 8.48, 7.453], [2.915, 0.155, 1.58], [0.701, 7.712, 11.173], [2.732, 0.896, 10.363], [5.115, 7.237, 1.917], [9.099, 1.439, 1.75], [1.944, 6.004, 2.474], [3.393, 10.652, 8.047]]}}, "structure_relaxed_by_dft": {"cubic_cell_side_angstrom": 11.582, "positions_angstrom": {"Nb": [[10.139, 3.56, 7.663], [5.823, 11.363, 10.531], [4.926, 0.11, 5.485], [6.219, 10.565, 2.476], [6.068, 2.123, 1.677], [1.866, 2.237, 7.187], [4.677, 3.897, 9.607], [0.79, 8.962, 2.72]], "O": [[8.042, 9.757, 2.528], [8.847, 10.168, 5.391], [9.242, 10.681, 11.015], [7.583, 3.289, 1.354], [0.471, 3.472, 7.358], [9.172, 5.282, 3.628], [7.249, 0.771, 9.873], [7.735, 6.17, 10.391], [5.526, 4.487, 5.514], [7.85, 5.777, 5.934], [3.487, 6.847, 1.646], [6.225, 10.892, 4.446], [3.83, 5.629, 9.714], [4.882, 1.963, 4.627], [5.697, 1.609, 0.029], [7.267, 7.73, 4.23], [0.884, 1.037, 5.98], [10.319, 8.741, 2.865], [1.828, 1.003, 0.343], [10.988, 0.029, 9.284], [1.724, 1.6, 8.905], [9.889, 5.222, 8.131], [5.413, 7.782, 11.443], [9.314, 1.63, 11.548], [5.738, 1.321, 6.796], [5.993, 4.173, 10.902], [4.861, 0.426, 2.289], [3.505, 3.277, 7.914], [3.21, 0.555, 6.885], [9.72, 7.619, 5.334], [6.476, 10.652, 0.594], [5.183, 6.321, 3.535], [9.261, 5.4, 0.92], [3.906, 11.345, 11.579], [3.602, 2.63, 10.452], [3.894, 8.804, 8.674], [6.565, 6.071, 1.442], [4.785, 3.331, 2.353], [1.757, 10.063, 7.134], [0.357, 6.068, 10.641], [5.035, 7.257, 6.235], [0.701, 10.114, 4.295], [0.236, 5.23, 2.891], [2.099, 10.171, 1.98], [11.243, 3.746, 0.577], [2.525, 7.927, 10.841], [9.487, 2.352, 8.963], [2.475, 1.663, 2.819], [9.391, 3.534, 5.976], [4.408, 0.214, 9.218], [0.07, 8.718, 9.734], [7.159, 8.826, 6.909], [8.723, 8.482, 8.925], [7.415, 0.898, 2.402], [6.366, 9.722, 9.749], [11.383, 9.307, 0.691], [5.2, 9.038, 2.487], [3.307, 11.149, 4.585], [2.108, 10.763, 9.527], [10.78, 9.616, 7.299], [8.374, 8.397, 0.239], [10.033, 2.677, 2.738], [9.954, 11.438, 1.91], [2.992, 3.016, 5.626], [0.857, 7.318, 1.411], [5.912, 7.341, 8.927], [8.644, 11.248, 8.122], [2.727, 4.726, 3.546], [4.838, 10.207, 6.832], [2.151, 4.853, 0.876], [5.873, 3.685, 8.147], [1.708, 7.634, 3.617]], "Ta": [[9.567, 9.753, 1.032], [7.454, 8.042, 10.199], [10.304, 4.47, 2.206], [0.406, 10.171, 8.686], [4.916, 3.028, 6.546], [8.819, 8.791, 4.158], [8.89, 9.667, 7.314], [9.178, 0.688, 9.866], [3.417, 2.985, 3.66], [6.163, 6.308, 5.091], [7.481, 5.03, 0.317], [4.185, 7.477, 10.067]], "Te": [[9.656, 5.598, 5.444], [1.047, 4.346, 11.083]], "Ti": [[1.689, 11.058, 5.498], [5.525, 8.503, 7.466], [2.936, 0.156, 1.582], [0.752, 7.771, 11.215], [2.765, 0.889, 10.401], [5.125, 7.254, 1.917], [9.134, 1.438, 1.75], [1.96, 6.037, 2.49], [3.412, 10.679, 8.079]]}}, "run_times": ["melt and quench on the learned potential PET-MAD-S 1.6 (with VASP's single points, to correct its pressure), 6 runs (99 to 103 atoms): 4,501 to 12,977 s each on 4 vCPUs (AMD EPYC, Intel Xeon).", "r²SCAN+rVV10 relaxation in VASP, 6 runs (99 to 103 atoms): 997 to 5,837 s each on 16 vCPUs (AMD EPYC, Intel Xeon).", "r²SCAN response to a field in VASP, 4 runs (103 atoms): 1,398 to 3,985 s each on 16 vCPUs (AMD EPYC, Intel Xeon).", "r²SCAN+rVV10 force constants in VASP, 4 runs (103 atoms): 784 to 1,145 s each on 16 vCPUs (AMD EPYC, Intel Xeon).", "r²SCAN+rVV10 elastic constants in VASP, 6 runs (99 to 103 atoms): 1,402 to 1,668 s each on 16 vCPUs (AMD EPYC, Intel Xeon).", "HSE06 levels in VASP, 4 runs (103 atoms): 232 to 419 s each on 16 vCPUs (AMD EPYC, Intel Xeon).", "r²SCAN optical spectrum in VASP, 4 runs (103 atoms): 831 to 1,450 s each on 16 vCPUs (AMD EPYC)."]}